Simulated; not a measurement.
{"formula": "CuSbS2", "space_group": "Pnma", "property": "electric field gradients and quadrupole couplings", "method": {"name": "r²SCAN+rVV10", "program": "dft", "known_error": "In our tests on 74 crystals, 83 quadrupole couplings of various elements lay typically 10% from the measured ones, and within 25% four times in five, though small ones can be far off."}, "notes": ["The gradients are for atoms at rest. Vzz is the tensor's principal value of largest size. A coupling is the size of eQVzz/h, for the isotope's tabulated quadrupole moment Q (Stone, IAEA, INDC(NDS)-0833, 2021). A site's number counts its element's sites in the structure's order.", "Spin–orbit coupling is left out, which can move the gradients at and beside Sb. In our tests it moved some heavy elements' by next to nothing, and Bi's in Bi₂Se₃ by over half.", "The remaining notes are on the crystal's structure and ground state.", "A crystal with this formula and space group has been made, but this one began from another, predicted structure, and needn't have the same arrangement of atoms.", "r²SCAN+rVV10 puts Cu's and Ag's filled d levels too high, so such a compound's gap is typically 0.6 to 1.1 eV too narrow, and can close."], "structure": {"cell": {"a": 14.874, "b": 3.859, "c": 6.198}, "sites": [["Cu", "4c", 0.0408, 0.25, 0.0852], ["Sb", "4c", 0.37, 0.25, 0.9823], ["S", "4c", 0.0196, 0.25, 0.7254], ["S", "4c", 0.1822, 0.25, 0.2279]], "relaxed_in": "r²SCAN+rVV10", "starting_structure": "a calculated one from the Alexandria database"}, "values": {"sites": {"Cu": {"Vzz_1e21_V_per_m2": -2.71, "asymmetry": 0.49, "Vzz_axis": "towards a neighbouring S", "isotope": "63Cu", "quadrupole_coupling_size_MHz": 14.4, "highest_NQR_line_MHz": 7.49}, "Sb": {"Vzz_1e21_V_per_m2": -13.3, "asymmetry": 0.36, "isotope": "121Sb", "quadrupole_coupling_size_MHz": 175, "highest_NQR_line_MHz": 51.1}, "S1": {"Vzz_1e21_V_per_m2": 4.79, "asymmetry": 0.61, "isotope": "33S", "quadrupole_coupling_size_MHz": 8.04, "highest_NQR_line_MHz": 4.27}, "S2": {"Vzz_1e21_V_per_m2": -7.85, "asymmetry": 0.4, "isotope": "33S", "quadrupole_coupling_size_MHz": 13.2, "highest_NQR_line_MHz": 6.76}}}, "ground_state": {"method": "r²SCAN+rVV10", "program": "dft", "energy_above_hull_meV_per_atom": 99, "magnetic_order": "none"}, "notes_on_the_results": {"notes": ["By Löwdin's projections, Cu's d orbitals hold 9.80 electrons, and dxy + dx²−y² − (dxz + dyz)/2 − dz² is +0.01, with z along the axis of Vzz. These counts move charge from anions to cations, so they compare only between sites with like neighbours, and to about 0.03 electron. A positive imbalance makes Vzz more positive, but uneven p orbitals, which aren't counted, often outweigh it.", "The remaining notes are on the crystal's structure and ground state.", "Another structure of this formula, a measured one (COD 9009503) in space group Pnma too but with its atoms arranged differently, lies 97 meV per atom below the crystal."]}, "run_times": {"this_property": ["r²SCAN+rVV10 single point with electric field gradients (16 atoms, 112 k-points): 12 s on 16 vCPUs (AMD EPYC).", "r²SCAN+rVV10 single point (16 atoms, 112 k-points): 15 s on 16 vCPUs (AMD EPYC).", "Together these used 7.2 vCPU-minutes."]}}